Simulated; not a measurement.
{"formula": "Ti5WAl2", "space_group": "I4/mmm", "property": "electric field gradients and quadrupole couplings", "method": {"name": "r²SCAN", "program": "dft", "known_error": "In our tests on 74 crystals, none a known magnet or with a U, 83 quadrupole couplings lay typically 10% from the measured ones, but small ones can be far off, and in four salts with nearly degenerate d orbitals Fe's Mössbauer splittings were mostly 1.6 to 3 times too large."}, "notes": ["The gradients are for atoms at rest. Vzz is the tensor's principal value of largest size. A coupling is the size of eQVzz/h, for the isotope's tabulated quadrupole moment Q (Stone, IAEA, INDC(NDS)-0833, 2021). A site's number counts its element's sites in the structure's order.", "Spin–orbit coupling is left out, which can move the gradients at and beside W. In our tests it moved some heavy elements' by next to nothing, and Bi's in Bi₂Se₃ by over half.", "We haven't compared a gradient at W with measurement, so the known error doesn't cover it.", "The gradients are those of the magnetic state, whose order, uneven filling of the orbitals or slight distortion can give a site a gradient or an asymmetry that the structure's symmetry forbids. Where it makes a site's atoms differ, the largest is given. An NQR line leaves out the hyperfine field of that order, which would split it.", "The remaining notes are on the crystal's structure and ground state.", "r²SCAN can give a metal moments that are too large, or that the real one lacks, and can choose the wrong order."], "caution": "Some of these results are doubtful; see the notes after them.", "values": {"sites": {"Ti1": {"Vzz_1e21_V_per_m2": 3.52, "asymmetry": 0.01, "isotope": "49Ti", "quadrupole_coupling_size_MHz": 21.0, "highest_NQR_line_MHz": 4.5}, "Ti2": {"Vzz_1e21_V_per_m2": -2.05, "asymmetry": 0.81, "isotope": "49Ti", "quadrupole_coupling_size_MHz": 12.2, "highest_NQR_line_MHz": 2.43}, "W": {"Vzz_1e21_V_per_m2": 15.1, "asymmetry": 0.01}, "Al": {"Vzz_1e21_V_per_m2": -1.54, "asymmetry": 0.04, "Vzz_axis": "along c (along its bonds to Ti and W)", "isotope": "27Al", "quadrupole_coupling_size_MHz": 5.46, "highest_NQR_line_MHz": 1.64}}}, "structure": {"cell": {"a": 4.625, "c": 12.299}, "sites": [["Ti", "2a", 0, 0, 0], ["Ti", "8g", 0, 0.5, 0.1206], ["W", "2b", 0, 0, 0.5], ["Al", "4e", 0, 0, 0.2519]], "relaxed_in": "r²SCAN", "starting_structure": "a calculated one from the Alexandria database"}, "ground_state": {"method": "r²SCAN", "program": "dft", "energy_above_hull_meV_per_atom": 36, "magnetic_order": "antiferromagnetic"}, "notes_on_the_results": {"notes": ["By Löwdin's projections, Al's p orbital along the axis of Vzz holds 0.98 electrons, and the two across it 0.86 each on average. These counts move charge from anions to cations, so they compare only between sites with like neighbours, and to about 0.03 electron. In our tests an imbalance of under 0.2 electron followed the gradient poorly.", "At Ti1, Ti2 and W, a coarser mesh of k-points may change the gradient by up to a quarter, or by 0.04 × 10²¹ V/m² where it is small.", "Where the asymmetry is near 1, Vzz's sign and axis say little.", "The remaining notes are on the crystal's structure and ground state.", "In its magnetic order, a distortion strains the crystal by up to 0.2%, which is averaged out in the structure that is given."]}, "run_times": {"this_property": ["r²SCAN single point with electric field gradients, 2 runs (16 atoms, spin-polarised): 39 s (320 k-points) and 60 s (720 k-points) on 16 vCPUs (Intel Xeon).", "r²SCAN single point (16 atoms, 320 k-points, spin-polarised): 40 s on 16 vCPUs (Intel Xeon).", "Together these used 37 vCPU-minutes."]}}